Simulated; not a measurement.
{"material": "ReB₂ on InP(001)", "family": "metallic compounds on III–V and II–VI semiconductors", "design": {"semiconductor": "InP", "face": "(001)", "contact": "ReB2"}, "name": "ReB₂ on InP(001)", "semiconductor": "InP", "semiconductor_face": "(001)", "contact": "ReB2", "contact_structure": "relaxed from COD 2310090", "contact_space_group": "P6_3/mmc", "spin": "none, so any magnetic order is left out", "terminating_element": null, "segregated_element": null, "method": "Periodic cells of alternating semiconductor and contact, each with two interfaces and its own orientation of the contact, which takes the strain. The learned potential PET-MAD chose each cell's endings and arrangement. Our DFT code then relaxed all but the semiconductor's middle in r²SCAN (PAW, 480 eV). A barrier joins r²SCAN's Fermi level to the bulk's HSE06 band edges through the electrostatic potential in that middle, with spin–orbit coupling in the valence edge. It and the interface energy are means of the cell's two interfaces. The interface energy is against the bulk semiconductor and the strained contact, whose strain energy is the learned potential's, at the chemical potentials given, which are in the middle of any range that is left free, and against the pure element for any added atoms. That with no reservoir has each cell at the potentials that favour it least, of those that the two crystals allow. A relaxation has settled once its forces are under 0.12 eV/Å and the next step promises under 0.03 eV, or once they are under 0.35 eV/Å and two steps have gained under 0.03 eV.", "check_against_measurements": {"summary": "This method failed its comparison with measurements on such contacts. Against 47 published barriers of cleanly laid contacts on III–V crystals, nearly all pure metals and two on an antimony-covered face, it was 0.30 eV off (root mean square), and 0.19 eV too low on average. The difference between two contacts on one crystal was 0.22 eV off, which is worse than the 0.17 eV of predicting none, though the difference between two semiconductors under one metal did beat that. These compounds, the ordered alloys and interface energies are unchecked. So these values are this method's, and aren't known to be a real contact's.", "properties": {}}, "notes": ["every interface is clean and at 0 K; the search lets the outer 3 to 4 Å of each crystal mix, which for a reactive metal can take up most or all of the contact, as that may be only 11 Å thick", "the search is short and can miss the lowest arrangement, and the barriers have no image lowering or band bending", "the k-mesh is shifted to leave out the zone's centre, so states at a band's very edge aren't sampled; a negative barrier means that the Fermi level lies in the band, and its size is rough", "VASP supplied the band edges' small steps from the k-mesh to the true extrema, and the spin–orbit shift"], "caution": "Some of these results are doubtful; see the notes after them.", "electron_barrier_eV": 0.31, "hole_barrier_eV": 1.03, "hse06_band_gap_eV": 1.34, "interface_energy_J_per_m2": 2.35, "interface_energy_with_no_reservoir_J_per_m2": 3.39, "values_are": "means over the cells", "cells_without_a_result": 0, "barrier_standard_error_eV": 0.1, "barrier_standard_error_is": "from the 0.14 eV by which such a contact's cells usually scatter", "chemical_potentials_against_the_elements_eV": {"In": -0.38, "P": -0.38, "Re": -0.69, "B": -0.34}, "cells": [{"contact_face": "(0001)", "contact_strains_percent": [1.7, -2.2], "area_angstrom2": 87.1, "formula": "B72In40P47Re48", "electron_barrier_eV": 0.23, "hole_barrier_eV": 1.1, "interface_energy_J_per_m2": 2.28, "rough_electron_barriers_at_the_semiconductors_upper_and_lower_faces_from_the_field_in_its_middle_eV": [0.33, 0.14], "k_mesh": [6, 2, 1], "largest_force_eV_per_angstrom": 0.104, "relaxation_settled": true, "thickest_mixed_layer_angstrom": 0.0, "contact_atoms": 120, "contact_atoms_over_3.6_angstrom_from_the_semiconductors": 85, "structure_from_the_learned_potential": {"lattice_angstrom": [[4.174, 4.174, 0.0], [-12.523, 8.349, 0.0], [4.97, -0.449, 38.318]], "species": ["B", "B", "B", "B", "B", "B", "B", "B", "B", "B", "B", "B", "B", "B", "B", "B", "B", "B", "B", "B", "B", "B", "B", "B", "Re", "Re", "Re", "Re", "Re", "Re", "Re", "Re", "Re", "Re", "Re", "Re", "P", "P", "P", "P", "P", "P", "In", "In", "In", "In", "In", "P", "P", "P", "P", "P", "In", "In", "In", "In", "In", "P", "P", "P", "P", "P", "In", "In", "In", "In", "In", "P", "P", "P", "P", "P", "In", "In", "In", "In", "In", "P", "P", "P", "P", "P", "In", "In", "In", "In", "In", "P", "P", "P", "P", "P", "In", "In", "In", "In", "In", "P", "P", "P", "P", "P", "In", "In", "In", "In", "In", "P", "P", "P", "P", "P", "In", "In", "In", "In", "In", "P", "P", "P", "P", "P", "P", "Re", "Re", "Re", "Re", "Re", "Re", "Re", "Re", "Re", "Re", "Re", "Re", "B", "B", "B", "B", "B", "B", "B", "B", "B", "B", "B", "B", "B", "B", "B", "B", "B", "B", "B", "B", "B", "B", "B", "B", "Re", "Re", "Re", "Re", "Re", "Re", "Re", "Re", "Re", "Re", "Re", "Re", "B", "B", "B", "B", "B", "B", "B", "B", "B", "B", "B", "B", "B", "B", "B", "B", "B", "B", "B", "B", "B", "B", "B", "B", "Re", "Re", "Re", "Re", "Re", "Re", "Re", "Re", "Re", "Re", "Re", "Re"], "cartesian_positions_angstrom": [[-4.581, 6.96, -15.842], [-6.661, 4.863, -15.826], [0.992, 5.568, -15.808], [-1.104, 3.486, -15.81], [-8.049, 10.433, -15.811], [-7.357, 7.651, -15.82], [-10.134, 8.35, -15.813], [-0.398, 0.695, -15.803], [-5.266, 9.741, -15.819], [1.69, 2.782, -15.796], [-1.798, 6.256, -15.79], [-3.881, 4.171, -15.783], [-5.749, 8.146, -15.127], [-2.984, 7.423, -15.105], [-6.42, 10.913, -15.103], [0.51, 3.957, -15.088], [-5.048, 5.349, -15.092], [3.3, 3.246, -15.079], [1.225, 1.167, -15.085], [-1.569, 1.875, -15.08], [-8.527, 8.818, -15.088], [-7.832, 6.03, -15.093], [-2.282, 4.648, -15.07], [-0.19, 6.727, -15.059], [-4.583, 6.972, -13.687], [-1.064, 3.486, -13.653], [-6.644, 4.814, -13.661], [0.994, 5.541, -13.647], [-10.139, 8.338, -13.649], [-5.263, 9.739, -13.642], [-8.002, 10.424, -13.604], [-7.332, 7.628, -13.614], [1.649, 2.781, -13.597], [-0.372, 0.742, -13.589], [-1.831, 6.259, -13.587], [-3.889, 4.201, -13.541], [-9.146, 11.627, -11.946], [-7.774, 5.956, -11.937], [-8.551, 8.768, -11.91], [-0.056, 6.673, -11.858], [-0.117, 2.321, -11.795], [-3.795, 5.86, -11.787], [-6.289, 10.389, -10.992], [-2.168, 2.1, -10.279], [-5.902, 6.241, -10.241], [-1.936, 6.276, -10.136], [1.877, 2.143, -10.164], [-10.485, 8.188, -9.077], [-6.215, 8.479, -9.044], [-2.055, 4.156, -8.745], [2.015, 4.236, -8.731], [-6.223, 4.2, -8.739], [0.05, -0.07, -7.425], [-4.238, 8.423, -7.4], [-8.35, 8.328, -7.562], [-0.014, 4.156, -7.237], [-4.148, 4.206, -7.286], [0.012, 2.008, -5.902], [-8.35, 6.324, -5.941], [-8.353, 10.365, -5.965], [-0.001, 6.278, -5.859], [-4.177, 6.331, -5.906], [-6.262, 10.436, -4.428], [-2.087, 6.262, -4.428], [-6.262, 6.262, -4.428], [2.087, 2.087, -4.428], [-2.087, 2.087, -4.428], [-10.436, 8.349, -2.952], [-6.262, 4.174, -2.952], [-6.262, 8.349, -2.952], [2.087, 4.174, -2.952], [-2.087, 4.174, -2.952], [-4.174, 8.349, -1.476], [0.0, 4.174, -1.476], [-4.174, 4.174, -1.476], [-8.349, 8.349, -1.476], [0.0, 0.0, -1.476], [-8.349, 6.262, 0.0], [0.0, 6.262, 0.0], [-4.174, 6.262, 0.0], [-8.349, 10.436, 0.0], [0.0, 2.087, 0.0], [-2.087, 6.262, 1.476], [2.087, 2.087, 1.476], [-2.087, 2.087, 1.476], [-6.262, 6.262, 1.476], [-6.262, 10.436, 1.476], [-6.262, 4.174, 2.952], [2.087, 4.174, 2.952], [-2.087, 4.174, 2.952], [-6.262, 8.349, 2.952], [-10.436, 8.349, 2.952], [0.0, 4.174, 4.428], [-8.349, 8.349, 4.428], [0.0, 0.0, 4.428], [-4.174, 4.174, 4.428], [-4.174, 8.349, 4.428], [0.05, 6.264, 5.875], [-8.341, 10.437, 5.939], [-0.008, 2.07, 5.913], [-4.174, 6.268, 5.9], [-8.387, 6.266, 5.93], [2.073, 2.071, 7.388], [-6.274, 6.381, 7.361], [-6.275, 10.402, 7.468], [-2.082, 2.087, 7.411], [-2.041, 6.213, 7.298], [-6.214, 4.179, 8.658], [1.88, 4.158, 8.829], [-1.988, 4.202, 8.865], [-10.409, 8.348, 8.949], [-6.432, 8.345, 9.01], [-4.129, 8.361, 10.082], [-8.481, 12.313, 10.179], [-4.181, 4.352, 10.149], [-0.096, 4.117, 10.675], [-8.697, 8.144, 10.905], [-4.035, 6.413, 11.717], [-7.353, 10.318, 11.747], [2.236, 2.526, 11.783], [-7.338, 5.871, 11.818], [-0.837, 1.689, 11.826], [0.313, 6.598, 11.823], [-5.641, 6.301, 13.491], [-2.164, 2.819, 13.501], [-3.589, 8.329, 13.508], [2.703, 4.181, 13.515], [-9.069, 9.793, 13.524], [-0.105, 4.904, 13.521], [-8.455, 7.007, 13.558], [0.698, 2.13, 13.558], [-6.332, 9.106, 13.579], [-4.998, 3.539, 13.566], [-11.214, 7.653, 13.594], [-2.854, 5.601, 13.587], [0.39, 6.508, 14.98], [-7.277, 5.804, 14.994], [-8.646, 11.389, 15.007], [1.09, 3.752, 14.999], [-4.473, 5.127, 15.002], [-5.179, 7.888, 15.009], [-7.93, 8.587, 15.019], [-5.858, 10.683, 15.021], [-0.994, 1.645, 15.012], [-2.392, 7.193, 15.009], [-1.68, 4.416, 15.015], [-10.726, 9.291, 15.031], [-0.078, 4.902, 15.71], [-3.566, 8.37, 15.713], [-5.655, 6.287, 15.713], [2.706, 4.213, 15.719], [-2.166, 2.813, 15.714], [-9.114, 9.772, 15.736], [-8.426, 6.985, 15.735], [-6.334, 9.071, 15.738], [-4.953, 3.509, 15.728], [-11.208, 7.687, 15.751], [-2.86, 5.588, 15.74], [0.625, 2.125, 15.748], [-1.0, 1.648, 17.244], [-10.733, 9.303, 17.261], [1.09, 3.74, 17.248], [-8.652, 11.389, 17.251], [-5.869, 10.69, 17.258], [-7.266, 5.814, 17.236], [-4.48, 5.126, 17.24], [-7.951, 8.603, 17.257], [-5.173, 7.903, 17.247], [-2.395, 7.21, 17.243], [0.391, 6.517, 17.228], [-1.69, 4.425, 17.251], [-2.167, 2.811, 18.754], [0.619, 2.118, 18.77], [-0.078, 4.899, 18.756], [2.705, 4.203, 18.764], [-11.21, 7.683, 18.768], [-8.428, 6.986, 18.766], [-5.646, 6.289, 18.753], [-9.121, 9.772, 18.768], [-6.339, 9.073, 18.766], [-3.56, 8.375, 18.758], [-4.95, 3.507, 18.745], [-2.862, 5.593, 18.756], [-0.994, 1.638, 19.479], [-10.733, 9.293, 19.489], [1.094, 3.727, 19.481], [-8.647, 11.381, 19.483], [-5.866, 10.684, 19.486], [-7.256, 5.812, 19.474], [-4.474, 5.118, 19.467], [-7.951, 8.597, 19.485], [-5.17, 7.9, 19.475], [-2.387, 7.204, 19.47], [0.397, 6.508, 19.464], [-1.689, 4.42, 19.475], [-2.16, 2.8, 20.987], [0.62, 2.108, 21.015], [-0.07, 4.89, 20.99], [2.704, 4.201, 21.0], [-11.205, 7.675, 20.999], [-8.422, 6.977, 21.005], [-5.637, 6.284, 20.984], [-9.115, 9.766, 21.0], [-6.333, 9.068, 20.998], [-3.552, 8.37, 20.995], [-4.947, 3.506, 20.969], [-2.855, 5.586, 20.992]]}, "structure_relaxed_in_r2scan": {"lattice_angstrom": [[4.174, 4.174, 0.0], [-12.523, 8.349, 0.0], [4.959, -0.437, 38.296]], "species": ["B", "B", "B", "B", "B", "B", "B", "B", "B", "B", "B", "B", "B", "B", "B", "B", "B", "B", "B", "B", "B", "B", "B", "B", "Re", "Re", "Re", "Re", "Re", "Re", "Re", "Re", "Re", "Re", "Re", "Re", "P", "P", "P", "P", "P", "P", "In", "In", "In", "In", "In", "P", "P", "P", "P", "P", "In", "In", "In", "In", "In", "P", "P", "P", "P", "P", "In", "In", "In", "In", "In", "P", "P", "P", "P", "P", "In", "In", "In", "In", "In", "P", "P", "P", "P", "P", "In", "In", "In", "In", "In", "P", "P", "P", "P", "P", "In", "In", "In", "In", "In", "P", "P", "P", "P", "P", "In", "In", "In", "In", "In", "P", "P", "P", "P", "P", "In", "In", "In", "In", "In", "P", "P", "P", "P", "P", "P", "Re", "Re", "Re", "Re", "Re", "Re", "Re", "Re", "Re", "Re", "Re", "Re", "B", "B", "B", "B", "B", "B", "B", "B", "B", "B", "B", "B", "B", "B", "B", "B", "B", "B", "B", "B", "B", "B", "B", "B", "Re", "Re", "Re", "Re", "Re", "Re", "Re", "Re", "Re", "Re", "Re", "Re", "B", "B", "B", "B", "B", "B", "B", "B", "B", "B", "B", "B", "B", "B", "B", "B", "B", "B", "B", "B", "B", "B", "B", "B", "Re", "Re", "Re", "Re", "Re", "Re", "Re", "Re", "Re", "Re", "Re", "Re"], "cartesian_positions_angstrom": [[-4.562, 6.955, -15.832], [-6.635, 4.858, -15.816], [1.024, 5.568, -15.791], [-1.079, 3.487, -15.795], [-8.018, 10.426, -15.795], [-7.329, 7.641, -15.81], [-10.111, 8.342, -15.786], [-0.368, 0.692, -15.807], [-5.248, 9.731, -15.81], [1.721, 2.78, -15.775], [-1.774, 6.248, -15.783], [-3.858, 4.169, -15.796], [-5.73, 8.13, -15.128], [-2.968, 7.417, -15.098], [-6.393, 10.905, -15.09], [0.531, 3.973, -15.08], [-5.028, 5.357, -15.085], [3.324, 3.239, -15.08], [1.254, 1.168, -15.073], [-1.547, 1.881, -15.076], [-8.507, 8.809, -15.066], [-7.806, 6.015, -15.082], [-2.265, 4.642, -15.07], [-0.169, 6.716, -15.062], [-4.55, 6.971, -13.692], [-1.023, 3.501, -13.659], [-6.584, 4.773, -13.656], [1.049, 5.533, -13.634], [-10.127, 8.32, -13.635], [-5.247, 9.701, -13.655], [-7.963, 10.422, -13.572], [-7.29, 7.605, -13.615], [1.658, 2.795, -13.597], [-0.35, 0.742, -13.616], [-1.817, 6.246, -13.585], [-3.87, 4.204, -13.561], [-9.139, 11.67, -11.951], [-7.758, 5.875, -11.961], [-8.499, 8.73, -11.928], [-0.041, 6.69, -11.885], [-0.146, 2.302, -11.792], [-3.898, 5.812, -11.753], [-6.306, 10.411, -10.994], [-2.19, 2.071, -10.25], [-5.952, 6.272, -10.198], [-1.948, 6.28, -10.194], [1.864, 2.142, -10.182], [-10.5, 8.202, -9.08], [-6.234, 8.512, -9.048], [-2.067, 4.166, -8.773], [2.0, 4.21, -8.712], [-6.247, 4.19, -8.752], [0.047, -0.068, -7.418], [-4.244, 8.424, -7.399], [-8.369, 8.336, -7.567], [-0.041, 4.15, -7.236], [-4.162, 4.205, -7.308], [0.006, 2.008, -5.888], [-8.351, 6.328, -5.938], [-8.358, 10.369, -5.952], [-0.004, 6.282, -5.86], [-4.184, 6.325, -5.904], [-6.262, 10.436, -4.428], [-2.087, 6.262, -4.428], [-6.262, 6.262, -4.428], [2.087, 2.087, -4.428], [-2.087, 2.087, -4.428], [-10.436, 8.349, -2.952], [-6.262, 4.174, -2.952], [-6.262, 8.349, -2.952], [2.087, 4.174, -2.952], [-2.087, 4.174, -2.952], [-4.174, 8.349, -1.476], [0.0, 4.174, -1.476], [-4.174, 4.174, -1.476], [-8.349, 8.349, -1.476], [0.0, 0.0, -1.476], [-8.349, 6.262, 0.0], [0.0, 6.262, 0.0], [-4.174, 6.262, 0.0], [-8.349, 10.436, 0.0], [0.0, 2.087, 0.0], [-2.087, 6.262, 1.476], [2.087, 2.087, 1.476], [-2.087, 2.087, 1.476], [-6.262, 6.262, 1.476], [-6.262, 10.436, 1.476], [-6.262, 4.174, 2.952], [2.087, 4.174, 2.952], [-2.087, 4.174, 2.952], [-6.262, 8.349, 2.952], [-10.436, 8.349, 2.952], [0.0, 4.174, 4.428], [-8.349, 8.349, 4.428], [0.0, 0.0, 4.428], [-4.174, 4.174, 4.428], [-4.174, 8.349, 4.428], [0.033, 6.265, 5.875], [-8.354, 10.439, 5.939], [-0.01, 2.069, 5.899], [-4.209, 6.262, 5.889], [-8.399, 6.262, 5.929], [2.056, 2.072, 7.4], [-6.295, 6.365, 7.385], [-6.291, 10.384, 7.484], [-2.081, 2.046, 7.398], [-2.075, 6.218, 7.28], [-6.318, 4.154, 8.678], [1.875, 4.151, 8.868], [-2.014, 4.182, 8.825], [-10.431, 8.347, 8.95], [-6.451, 8.326, 9.043], [-4.183, 8.316, 10.216], [-8.478, 12.292, 10.2], [-4.222, 4.252, 10.044], [-0.159, 4.169, 10.655], [-8.647, 8.222, 10.856], [-4.043, 6.241, 11.672], [-7.302, 10.339, 11.758], [2.189, 2.486, 11.791], [-7.295, 5.921, 11.851], [-0.856, 1.7, 11.825], [0.324, 6.625, 11.866], [-5.617, 6.318, 13.512], [-2.15, 2.813, 13.509], [-3.573, 8.347, 13.527], [2.697, 4.171, 13.507], [-9.047, 9.76, 13.502], [-0.125, 4.915, 13.514], [-8.469, 7.039, 13.569], [0.686, 2.129, 13.573], [-6.29, 9.132, 13.576], [-5.003, 3.582, 13.559], [-11.196, 7.68, 13.593], [-2.823, 5.645, 13.59], [0.395, 6.515, 14.981], [-7.265, 5.806, 15.008], [-8.63, 11.387, 14.989], [1.095, 3.75, 14.988], [-4.445, 5.136, 14.996], [-5.165, 7.891, 15.017], [-7.894, 8.594, 15.014], [-5.847, 10.693, 15.016], [-0.993, 1.636, 15.023], [-2.375, 7.198, 15.014], [-1.684, 4.407, 15.004], [-10.717, 9.296, 15.031], [-0.074, 4.898, 15.698], [-3.552, 8.385, 15.711], [-5.637, 6.296, 15.732], [2.705, 4.21, 15.709], [-2.157, 2.816, 15.711], [-9.099, 9.776, 15.721], [-8.413, 6.996, 15.737], [-6.314, 9.082, 15.727], [-4.933, 3.52, 15.721], [-11.197, 7.7, 15.729], [-2.842, 5.588, 15.73], [0.632, 2.127, 15.753], [-0.981, 1.653, 17.224], [-10.705, 9.31, 17.253], [1.097, 3.735, 17.239], [-8.644, 11.382, 17.236], [-5.857, 10.697, 17.256], [-7.258, 5.821, 17.226], [-4.455, 5.14, 17.237], [-7.936, 8.615, 17.245], [-5.15, 7.91, 17.247], [-2.385, 7.206, 17.247], [0.4, 6.522, 17.208], [-1.677, 4.428, 17.255], [-2.155, 2.817, 18.74], [0.636, 2.123, 18.767], [-0.068, 4.902, 18.742], [2.713, 4.208, 18.748], [-11.202, 7.691, 18.75], [-8.419, 6.998, 18.768], [-5.634, 6.303, 18.755], [-9.103, 9.782, 18.764], [-6.326, 9.083, 18.759], [-3.547, 8.38, 18.758], [-4.942, 3.518, 18.728], [-2.844, 5.598, 18.753], [-0.982, 1.643, 19.454], [-10.716, 9.298, 19.48], [1.111, 3.733, 19.461], [-8.636, 11.392, 19.467], [-5.857, 10.693, 19.481], [-7.244, 5.824, 19.46], [-4.465, 5.125, 19.462], [-7.931, 8.607, 19.474], [-5.156, 7.908, 19.481], [-2.371, 7.209, 19.466], [0.408, 6.518, 19.442], [-1.671, 4.421, 19.473], [-2.16, 2.804, 20.965], [0.632, 2.111, 21.004], [-0.056, 4.906, 20.974], [2.714, 4.209, 20.982], [-11.204, 7.68, 20.979], [-8.41, 6.986, 21.001], [-5.635, 6.282, 20.967], [-9.095, 9.782, 20.98], [-6.323, 9.083, 20.98], [-3.533, 8.384, 21.0], [-4.94, 3.51, 20.941], [-2.841, 5.59, 20.989]]}}, {"contact_face": "(0001)", "contact_strains_percent": [-0.4, -4.2], "area_angstrom2": 104.6, "formula": "B120In48P58Re75", "electron_barrier_eV": 0.39, "hole_barrier_eV": 0.95, "interface_energy_J_per_m2": 2.42, "rough_electron_barriers_at_the_semiconductors_upper_and_lower_faces_from_the_field_in_its_middle_eV": [0.3, 0.48], "k_mesh": [4, 2, 1], "largest_force_eV_per_angstrom": 0.088, "relaxation_settled": true, "thickest_mixed_layer_angstrom": 0.0, "contact_atoms": 195, "contact_atoms_over_3.6_angstrom_from_the_semiconductors": 153, "structure_from_the_learned_potential": {"lattice_angstrom": [[-8.349, 0.0, 0.0], [-4.174, -12.523, 0.0], [-0.914, -2.839, 42.213]], "species": ["B", "B", "B", "B", "B", "B", "B", "B", "B", "B", "B", "B", "B", "B", "B", "B", "B", "B", "B", "B", "B", "B", "B", "B", "B", "B", "B", "B", "B", "B", "Re", "Re", "Re", "Re", "Re", "Re", "Re", "Re", "Re", "Re", "Re", "Re", "Re", "Re", "Re", "P", "P", "P", "P", "P", "P", "P", "P", "In", "In", "In", "In", "In", "In", "P", "P", "P", "P", "P", "P", "In", "In", "In", "In", "In", "In", "P", "P", "P", "P", "P", "P", "In", "In", "In", "In", "In", "In", "P", "P", "P", "P", "P", "P", "In", "In", "In", "In", "In", "In", "P", "P", "P", "P", "P", "P", "In", "In", "In", "In", "In", "In", "P", "P", "P", "P", "P", "P", "In", "In", "In", "In", "In", "In", "P", "P", "P", "P", "P", "P", "In", "In", "In", "In", "In", "In", "P", "P", "P", "P", "P", "P", "In", "In", "In", "In", "In", "In", "P", "P", "P", "P", "P", "P", "P", "P", "Re", "Re", "Re", "Re", "Re", "Re", "Re", "Re", "Re", "Re", "Re", "Re", "Re", "Re", "Re", "B", "B", "B", "B", "B", "B", "B", "B", "B", "B", "B", "B", "B", "B", "B", "B", "B", "B", "B", "B", "B", "B", "B", "B", "B", "B", "B", "B", "B", "B", "Re", "Re", "Re", "Re", "Re", "Re", "Re", "Re", "Re", "Re", "Re", "Re", "Re", "Re", "Re", "B", "B", "B", "B", "B", "B", "B", "B", "B", "B", "B", "B", "B", "B", "B", "B", "B", "B", "B", "B", "B", "B", "B", "B", "B", "B", "B", "B", "B", "B", "Re", "Re", "Re", "Re", "Re", "Re", "Re", "Re", "Re", "Re", "Re", "Re", "Re", "Re", "Re", "B", "B", "B", "B", "B", "B", "B", "B", "B", "B", "B", "B", "B", "B", "B", "B", "B", "B", "B", "B", "B", "B", "B", "B", "B", "B", "B", "B", "B", "B", "Re", "Re", "Re", "Re", "Re", "Re", "Re", "Re", "Re", "Re", "Re", "Re", "Re", "Re", "Re"], "cartesian_positions_angstrom": [[-7.394, -12.812, -15.875], [-7.403, -2.796, -15.875], [-3.217, -10.304, -15.844], [-4.62, -2.8, -15.876], [-8.788, -10.309, -15.843], [-6.008, -5.301, -15.865], [-10.18, -12.813, -15.859], [-4.614, -7.805, -15.871], [-7.407, -7.804, -15.857], [-6.006, -10.307, -15.856], [-4.607, -12.809, -15.841], [-8.795, -5.292, -15.859], [-1.832, -2.792, -15.865], [-10.18, -7.803, -15.844], [-3.226, -5.298, -15.848], [-3.223, -1.945, -15.185], [-10.178, -9.439, -15.139], [-8.777, -11.963, -15.148], [-6.01, -6.941, -15.169], [-6.009, -1.943, -15.166], [-6.004, -11.953, -15.149], [-7.39, -4.453, -15.16], [-4.604, -9.45, -15.144], [-0.45, -1.935, -15.137], [-8.796, -6.938, -15.139], [-7.407, -9.454, -15.132], [-11.561, -11.947, -15.113], [-4.621, -4.452, -15.137], [-1.841, -4.431, -15.142], [-3.222, -6.945, -15.133], [-7.365, -12.866, -13.705], [-3.214, -10.292, -13.652], [-6.025, -5.312, -13.676], [-4.611, -2.773, -13.707], [-4.649, -7.801, -13.708], [-7.43, -2.796, -13.678], [-8.823, -10.342, -13.617], [-1.842, -2.765, -13.664], [-10.179, -12.858, -13.649], [-5.962, -10.309, -13.648], [-7.374, -7.782, -13.642], [-4.585, -12.781, -13.605], [-10.177, -7.791, -13.624], [-8.786, -5.224, -13.637], [-3.225, -5.287, -13.632], [-7.407, -9.474, -11.958], [-3.359, -6.992, -11.938], [-7.348, -1.259, -11.884], [-8.749, -6.817, -11.893], [-4.608, -4.376, -11.938], [-8.704, -12.151, -11.904], [-8.809, -3.586, -11.855], [-4.607, -11.105, -11.845], [-6.374, -6.099, -10.742], [-2.805, -2.078, -10.956], [-10.485, -10.332, -10.864], [-5.728, -2.011, -9.996], [-6.202, -10.436, -9.869], [-10.402, -6.314, -9.842], [-2.152, -0.222, -8.922], [-6.36, -4.225, -8.849], [-6.109, -8.118, -8.891], [-2.201, -4.017, -8.899], [-10.339, -8.603, -8.842], [-6.248, 0.237, -8.859], [-8.223, -8.339, -7.396], [-8.451, -4.126, -7.402], [-4.085, -8.383, -7.341], [-4.248, -4.216, -7.375], [-4.185, 0.04, -7.362], [-0.009, -0.037, -7.459], [-8.36, -6.245, -5.933], [-8.353, -2.07, -5.905], [-4.159, -6.286, -5.891], [-4.195, -2.091, -5.918], [-8.314, -10.404, -5.892], [-4.19, -10.484, -5.915], [-6.262, -10.436, -4.428], [-6.262, -6.262, -4.428], [-10.436, -10.436, -4.428], [-2.087, -6.262, -4.428], [-2.087, -2.087, -4.428], [-6.262, -2.087, -4.428], [-6.262, -8.349, -2.952], [-6.262, -4.174, -2.952], [-10.436, -8.349, -2.952], [-2.087, -4.174, -2.952], [-6.262, -12.524, -2.952], [-10.436, -12.524, -2.952], [0.0, 0.0, -1.476], [-4.174, -8.349, -1.476], [-4.174, 0.0, -1.476], [-8.349, -8.349, -1.476], [-8.349, -4.174, -1.476], [-4.174, -4.174, -1.476], [-4.174, -10.436, 0.0], [-4.174, -6.262, 0.0], [-8.349, -10.436, 0.0], [-8.349, -6.262, 0.0], [-8.349, -2.087, 0.0], [-4.174, -2.087, 0.0], [-6.262, -2.087, 1.476], [-10.436, -10.436, 1.476], [-2.087, -2.087, 1.476], [-6.262, -10.436, 1.476], [-6.262, -6.262, 1.476], [-2.087, -6.262, 1.476], [-10.436, -12.524, 2.952], [-10.436, -8.349, 2.952], [-6.262, -12.524, 2.952], [-6.262, -8.349, 2.952], [-6.262, -4.174, 2.952], [-2.087, -4.174, 2.952], [-4.174, -4.174, 4.428], [-4.174, 0.0, 4.428], [-8.349, -4.174, 4.428], [0.0, 0.0, 4.428], [-4.174, -8.349, 4.428], [-8.349, -8.349, 4.428], [-4.172, -2.089, 6.004], [-8.343, -10.46, 5.919], [-8.345, -2.066, 5.983], [-4.17, -10.478, 5.889], [-4.171, -6.236, 5.859], [-8.344, -6.246, 5.858], [-2.082, -6.14, 7.28], [-2.066, -2.049, 7.522], [-6.26, -6.141, 7.283], [-6.276, -2.05, 7.526], [-10.451, -10.591, 7.357], [-6.236, -10.592, 7.359], [-6.168, -8.337, 8.548], [-10.507, -8.334, 8.546], [-6.334, -12.486, 9.093], [-1.977, -4.222, 8.941], [-10.347, -12.483, 9.091], [-6.357, -4.225, 8.945], [-8.341, -8.519, 9.764], [0.01, 0.15, 10.515], [-4.164, -4.138, 10.284], [-4.166, -8.118, 10.073], [-8.346, -4.609, 10.69], [-8.333, -12.402, 10.937], [-4.137, -10.018, 11.79], [-2.698, -2.271, 11.811], [-8.305, -2.246, 11.799], [-4.139, -6.227, 11.781], [-5.571, -2.279, 11.808], [-8.307, -7.128, 11.856], [-6.877, -9.83, 11.814], [-9.734, -9.829, 11.814], [-6.9, -8.111, 13.522], [-9.716, -8.109, 13.522], [0.04, -0.605, 13.593], [-5.533, -10.674, 13.594], [-4.133, -3.135, 13.572], [-1.355, -3.135, 13.588], [-6.911, -3.136, 13.59], [-8.307, -10.677, 13.551], [-4.134, -8.103, 13.555], [-2.747, -0.618, 13.602], [-8.31, -5.56, 13.592], [-11.083, -10.672, 13.592], [-5.52, -0.62, 13.601], [-5.527, -5.626, 13.639], [-2.743, -5.628, 13.639], [-8.309, -7.262, 15.03], [-5.529, -12.302, 15.071], [-8.31, -2.253, 15.064], [-2.745, -2.264, 15.061], [-4.135, -9.778, 15.053], [-5.535, -7.276, 15.047], [-2.737, -7.276, 15.048], [-5.524, -2.264, 15.061], [-11.091, -12.302, 15.07], [-6.926, -9.774, 15.046], [-9.694, -9.774, 15.045], [-8.311, -12.299, 15.066], [-4.136, -4.772, 15.077], [-1.352, -4.763, 15.099], [-6.921, -4.763, 15.1], [-6.923, -8.128, 15.743], [0.039, -0.616, 15.776], [-9.697, -8.128, 15.743], [-2.744, -0.622, 15.776], [-4.136, -8.128, 15.751], [-5.528, -0.622, 15.776], [-4.136, -3.125, 15.781], [-5.531, -10.638, 15.784], [-8.311, -10.638, 15.766], [-1.352, -3.117, 15.789], [-8.311, -5.618, 15.785], [-6.92, -3.117, 15.79], [-5.53, -5.624, 15.795], [-2.743, -5.625, 15.795], [-11.091, -10.639, 15.783], [-11.093, -12.296, 17.313], [-5.528, -12.296, 17.313], [-8.31, -2.271, 17.31], [-8.311, -12.294, 17.308], [-2.745, -2.274, 17.307], [-1.351, -4.777, 17.322], [-5.526, -2.274, 17.308], [-4.136, -4.781, 17.315], [-2.744, -7.287, 17.299], [-6.922, -4.777, 17.323], [-5.528, -7.287, 17.299], [-4.136, -9.785, 17.295], [-8.31, -7.284, 17.29], [-6.921, -9.786, 17.294], [-9.7, -9.786, 17.294], [-11.094, -10.636, 18.824], [-5.53, -10.636, 18.824], [0.037, -0.616, 18.834], [-8.312, -10.636, 18.823], [-2.747, -0.618, 18.832], [-1.354, -3.121, 18.834], [-5.529, -0.618, 18.832], [-4.138, -3.124, 18.832], [-2.747, -5.63, 18.831], [-6.92, -3.121, 18.834], [-5.529, -5.631, 18.831], [-4.138, -8.132, 18.822], [-8.312, -5.63, 18.832], [-6.921, -8.131, 18.82], [-9.704, -8.132, 18.82], [-11.094, -12.284, 19.544], [-5.529, -12.285, 19.544], [-8.312, -2.266, 19.545], [-8.312, -12.285, 19.542], [-2.746, -2.266, 19.544], [-1.354, -4.772, 19.548], [-5.528, -2.266, 19.544], [-4.137, -4.773, 19.545], [-2.746, -7.278, 19.536], [-6.92, -4.772, 19.548], [-5.529, -7.278, 19.536], [-4.137, -9.78, 19.535], [-8.312, -7.278, 19.533], [-6.921, -9.78, 19.534], [-9.703, -9.78, 19.534], [-11.093, -10.626, 21.067], [-5.527, -10.626, 21.065], [0.039, -0.608, 21.071], [-8.311, -10.627, 21.065], [-2.745, -0.608, 21.07], [-1.352, -3.112, 21.072], [-5.527, -0.608, 21.071], [-4.136, -3.112, 21.069], [-2.744, -5.62, 21.068], [-6.919, -3.112, 21.072], [-5.528, -5.62, 21.067], [-4.136, -8.124, 21.065], [-8.311, -5.62, 21.068], [-6.919, -8.123, 21.061], [-9.702, -8.124, 21.063], [-11.095, -12.286, 22.594], [-5.528, -12.286, 22.591], [-8.311, -2.267, 22.597], [-8.312, -12.286, 22.595], [-2.745, -2.267, 22.593], [-1.354, -4.772, 22.592], [-5.529, -2.267, 22.594], [-4.138, -4.773, 22.586], [-2.747, -7.279, 22.589], [-6.922, -4.772, 22.588], [-5.53, -7.279, 22.589], [-4.138, -9.782, 22.592], [-8.313, -7.279, 22.586], [-6.921, -9.783, 22.585], [-9.705, -9.783, 22.592], [-11.096, -10.64, 23.306], [-5.528, -10.641, 23.302], [0.038, -0.621, 23.307], [-8.314, -10.64, 23.303], [-2.745, -0.62, 23.306], [-1.352, -3.124, 23.308], [-5.528, -0.62, 23.307], [-4.136, -3.124, 23.303], [-2.744, -5.632, 23.301], [-6.92, -3.124, 23.306], [-5.53, -5.633, 23.299], [-4.138, -8.136, 23.303], [-8.313, -5.631, 23.301], [-6.921, -8.136, 23.298], [-9.705, -8.136, 23.3], [-11.092, -12.297, 24.834], [-5.526, -12.3, 24.826], [-8.311, -2.277, 24.84], [-8.313, -12.297, 24.838], [-2.74, -2.278, 24.832], [-1.355, -4.781, 24.832], [-5.526, -2.277, 24.834], [-4.137, -4.785, 24.814], [-2.748, -7.287, 24.827], [-6.921, -4.783, 24.82], [-5.53, -7.291, 24.831], [-4.137, -9.793, 24.836], [-8.313, -7.292, 24.82], [-6.923, -9.794, 24.818], [-9.706, -9.793, 24.837]]}, "structure_relaxed_in_r2scan": {"lattice_angstrom": [[-8.349, 0.0, 0.0], [-4.174, -12.523, 0.0], [-0.885, -2.659, 42.254]], "species": ["B", "B", "B", "B", "B", "B", "B", "B", "B", "B", "B", "B", "B", "B", "B", "B", "B", "B", "B", "B", "B", "B", "B", "B", "B", "B", "B", "B", "B", "B", "Re", "Re", "Re", "Re", "Re", "Re", "Re", "Re", "Re", "Re", "Re", "Re", "Re", "Re", "Re", "P", "P", "P", "P", "P", "P", "P", "P", "In", "In", "In", "In", "In", "In", "P", "P", "P", "P", "P", "P", "In", "In", "In", "In", "In", "In", "P", "P", "P", "P", "P", "P", "In", "In", "In", "In", "In", "In", "P", "P", "P", "P", "P", "P", "In", "In", "In", "In", "In", "In", "P", "P", "P", "P", "P", "P", "In", "In", "In", "In", "In", "In", "P", "P", "P", "P", "P", "P", "In", "In", "In", "In", "In", "In", "P", "P", "P", "P", "P", "P", "In", "In", "In", "In", "In", "In", "P", "P", "P", "P", "P", "P", "In", "In", "In", "In", "In", "In", "P", "P", "P", "P", "P", "P", "P", "P", "Re", "Re", "Re", "Re", "Re", "Re", "Re", "Re", "Re", "Re", "Re", "Re", "Re", "Re", "Re", "B", "B", "B", "B", "B", "B", "B", "B", "B", "B", "B", "B", "B", "B", "B", "B", "B", "B", "B", "B", "B", "B", "B", "B", "B", "B", "B", "B", "B", "B", "Re", "Re", "Re", "Re", "Re", "Re", "Re", "Re", "Re", "Re", "Re", "Re", "Re", "Re", "Re", "B", "B", "B", "B", "B", "B", "B", "B", "B", "B", "B", "B", "B", "B", "B", "B", "B", "B", "B", "B", "B", "B", "B", "B", "B", "B", "B", "B", "B", "B", "Re", "Re", "Re", "Re", "Re", "Re", "Re", "Re", "Re", "Re", "Re", "Re", "Re", "Re", "Re", "B", "B", "B", "B", "B", "B", "B", "B", "B", "B", "B", "B", "B", "B", "B", "B", "B", "B", "B", "B", "B", "B", "B", "B", "B", "B", "B", "B", "B", "B", "Re", "Re", "Re", "Re", "Re", "Re", "Re", "Re", "Re", "Re", "Re", "Re", "Re", "Re", "Re"], "cartesian_positions_angstrom": [[-7.418, -12.924, -15.894], [-7.432, -2.915, -15.91], [-3.239, -10.417, -15.876], [-4.653, -2.923, -15.889], [-8.82, -10.424, -15.857], [-6.043, -5.424, -15.868], [-10.206, -12.932, -15.904], [-4.65, -7.916, -15.881], [-7.432, -7.918, -15.882], [-6.03, -10.418, -15.889], [-4.636, -12.922, -15.876], [-8.826, -5.409, -15.889], [-1.866, -2.908, -15.888], [-10.212, -7.926, -15.869], [-3.247, -5.409, -15.866], [-3.274, -2.063, -15.204], [-10.205, -9.555, -15.152], [-8.797, -12.077, -15.169], [-6.042, -7.06, -15.176], [-6.042, -2.063, -15.19], [-6.032, -12.05, -15.163], [-7.425, -4.565, -15.172], [-4.622, -9.553, -15.159], [-0.482, -2.05, -15.158], [-8.831, -7.067, -15.162], [-7.442, -9.568, -15.152], [-11.598, -12.062, -15.135], [-4.656, -4.564, -15.14], [-1.869, -4.538, -15.155], [-3.262, -7.062, -15.145], [-7.362, -13.024, -13.724], [-3.236, -10.432, -13.689], [-6.053, -5.425, -13.69], [-4.646, -2.896, -13.713], [-4.67, -7.909, -13.73], [-7.478, -2.891, -13.725], [-8.853, -10.462, -13.627], [-1.88, -2.867, -13.665], [-10.21, -12.994, -13.7], [-5.975, -10.417, -13.693], [-7.405, -7.906, -13.672], [-4.61, -12.895, -13.601], [-10.211, -7.919, -13.65], [-8.816, -5.355, -13.682], [-3.249, -5.411, -13.661], [-7.411, -9.574, -11.979], [-3.371, -7.147, -11.94], [-7.382, -1.384, -11.905], [-8.737, -6.924, -11.926], [-4.6, -4.473, -11.957], [-8.731, -12.327, -11.968], [-8.802, -3.769, -11.877], [-4.64, -11.194, -11.86], [-6.33, -6.188, -10.692], [-2.809, -2.112, -10.86], [-10.463, -10.348, -10.881], [-5.685, -1.969, -9.971], [-6.177, -10.469, -9.864], [-10.424, -6.334, -9.865], [-2.172, -0.228, -8.892], [-6.342, -4.226, -8.897], [-6.1, -8.165, -8.868], [-2.196, -4.036, -8.926], [-10.334, -8.611, -8.838], [-6.27, 0.277, -8.871], [-8.226, -8.346, -7.383], [-8.427, -4.129, -7.437], [-4.066, -8.383, -7.323], [-4.247, -4.207, -7.395], [-4.211, 0.052, -7.361], [-0.024, -0.028, -7.457], [-8.361, -6.237, -5.934], [-8.35, -2.077, -5.914], [-4.157, -6.272, -5.89], [-4.201, -2.088, -5.918], [-8.317, -10.407, -5.877], [-4.192, -10.485, -5.9], [-6.262, -10.436, -4.428], [-6.262, -6.262, -4.428], [-10.436, -10.436, -4.428], [-2.087, -6.262, -4.428], [-2.087, -2.087, -4.428], [-6.262, -2.087, -4.428], [-6.262, -8.349, -2.952], [-6.262, -4.174, -2.952], [-10.436, -8.349, -2.952], [-2.087, -4.174, -2.952], [-6.262, -12.524, -2.952], [-10.436, -12.524, -2.952], [0.0, 0.0, -1.476], [-4.174, -8.349, -1.476], [-4.174, 0.0, -1.476], [-8.349, -8.349, -1.476], [-8.349, -4.174, -1.476], [-4.174, -4.174, -1.476], [-4.174, -10.436, 0.0], [-4.174, -6.262, 0.0], [-8.349, -10.436, 0.0], [-8.349, -6.262, 0.0], [-8.349, -2.087, 0.0], [-4.174, -2.087, 0.0], [-6.262, -2.087, 1.476], [-10.436, -10.436, 1.476], [-2.087, -2.087, 1.476], [-6.262, -10.436, 1.476], [-6.262, -6.262, 1.476], [-2.087, -6.262, 1.476], [-10.436, -12.524, 2.952], [-10.436, -8.349, 2.952], [-6.262, -12.524, 2.952], [-6.262, -8.349, 2.952], [-6.262, -4.174, 2.952], [-2.087, -4.174, 2.952], [-4.174, -4.174, 4.428], [-4.174, 0.0, 4.428], [-8.349, -4.174, 4.428], [0.0, 0.0, 4.428], [-4.174, -8.349, 4.428], [-8.349, -8.349, 4.428], [-4.174, -2.105, 5.966], [-8.343, -10.449, 5.917], [-8.352, -2.069, 5.967], [-4.17, -10.473, 5.887], [-4.18, -6.235, 5.855], [-8.358, -6.255, 5.879], [-2.11, -6.185, 7.316], [-2.089, -2.084, 7.493], [-6.256, -6.201, 7.309], [-6.263, -2.089, 7.487], [-10.452, -10.555, 7.373], [-6.233, -10.553, 7.376], [-6.117, -8.342, 8.653], [-10.581, -8.336, 8.641], [-6.397, -12.519, 9.039], [-1.997, -4.226, 8.958], [-10.267, -12.524, 9.03], [-6.409, -4.241, 8.937], [-8.354, -8.502, 9.764], [0.022, -0.09, 10.259], [-4.214, -4.108, 10.228], [-4.166, -8.297, 10.345], [-8.374, -4.544, 10.719], [-8.328, -12.379, 10.971], [-4.143, -10.511, 11.716], [-2.729, -2.228, 11.883], [-8.31, -2.224, 11.879], [-4.137, -6.161, 11.799], [-5.549, -2.25, 11.871], [-8.313, -7.094, 11.885], [-6.855, -9.771, 11.888], [-9.762, -9.763, 11.881], [-6.882, -8.04, 13.572], [-9.741, -8.038, 13.571], [0.04, -0.53, 13.662], [-5.528, -10.627, 13.656], [-4.138, -3.078, 13.627], [-1.361, -3.066, 13.635], [-6.912, -3.076, 13.631], [-8.313, -10.608, 13.579], [-4.14, -8.036, 13.642], [-2.737, -0.547, 13.651], [-8.315, -5.518, 13.648], [-11.095, -10.622, 13.649], [-5.543, -0.556, 13.647], [-5.53, -5.592, 13.689], [-2.742, -5.599, 13.684], [-8.312, -7.198, 15.081], [-5.535, -12.228, 15.124], [-8.312, -2.183, 15.096], [-2.743, -2.194, 15.098], [-4.138, -9.722, 15.101], [-5.526, -7.206, 15.104], [-2.751, -7.205, 15.102], [-5.531, -2.195, 15.098], [-11.089, -12.223, 15.12], [-6.927, -9.714, 15.097], [-9.697, -9.711, 15.095], [-8.315, -12.226, 15.105], [-4.136, -4.719, 15.11], [-1.358, -4.687, 15.135], [-6.919, -4.692, 15.137], [-6.927, -8.07, 15.803], [0.038, -0.552, 15.823], [-9.698, -8.07, 15.801], [-2.753, -0.55, 15.814], [-4.137, -8.079, 15.815], [-5.524, -0.552, 15.813], [-4.137, -3.07, 15.83], [-5.532, -10.579, 15.854], [-8.312, -10.579, 15.816], [-1.352, -3.058, 15.84], [-8.313, -5.545, 15.83], [-6.924, -3.061, 15.836], [-5.533, -5.559, 15.841], [-2.74, -5.56, 15.839], [-11.092, -10.578, 15.847], [-11.096, -12.226, 17.361], [-5.529, -12.227, 17.36], [-8.313, -2.211, 17.336], [-8.314, -12.222, 17.36], [-2.75, -2.208, 17.336], [-1.358, -4.704, 17.37], [-5.53, -2.211, 17.337], [-4.136, -4.716, 17.355], [-2.75, -7.22, 17.346], [-6.92, -4.707, 17.375], [-5.529, -7.218, 17.345], [-4.137, -9.731, 17.341], [-8.313, -7.215, 17.32], [-6.925, -9.722, 17.328], [-9.706, -9.722, 17.325], [-11.096, -10.577, 18.877], [-5.528, -10.576, 18.877], [0.038, -0.553, 18.881], [-8.313, -10.574, 18.87], [-2.749, -0.549, 18.877], [-1.357, -3.059, 18.878], [-5.527, -0.551, 18.876], [-4.138, -3.059, 18.873], [-2.745, -5.567, 18.884], [-6.918, -3.06, 18.876], [-5.53, -5.568, 18.882], [-4.138, -8.068, 18.873], [-8.312, -5.56, 18.883], [-6.921, -8.066, 18.864], [-9.705, -8.067, 18.863], [-11.095, -12.222, 19.592], [-5.529, -12.222, 19.589], [-8.312, -2.203, 19.586], [-8.314, -12.216, 19.586], [-2.748, -2.199, 19.587], [-1.357, -4.702, 19.592], [-5.528, -2.198, 19.588], [-4.138, -4.706, 19.598], [-2.746, -7.214, 19.586], [-6.92, -4.706, 19.595], [-5.532, -7.215, 19.582], [-4.138, -9.719, 19.583], [-8.314, -7.213, 19.572], [-6.922, -9.716, 19.577], [-9.706, -9.716, 19.575], [-11.093, -10.561, 21.102], [-5.528, -10.564, 21.098], [0.037, -0.554, 21.102], [-8.315, -10.559, 21.1], [-2.748, -0.549, 21.106], [-1.354, -3.048, 21.097], [-5.527, -0.552, 21.101], [-4.137, -3.046, 21.097], [-2.747, -5.557, 21.103], [-6.917, -3.047, 21.102], [-5.529, -5.563, 21.101], [-4.139, -8.066, 21.102], [-8.315, -5.56, 21.102], [-6.922, -8.063, 21.097], [-9.702, -8.067, 21.097], [-11.094, -12.222, 22.619], [-5.529, -12.224, 22.616], [-8.311, -2.202, 22.622], [-8.313, -12.222, 22.628], [-2.744, -2.2, 22.623], [-1.358, -4.706, 22.619], [-5.528, -2.203, 22.632], [-4.14, -4.706, 22.62], [-2.75, -7.215, 22.614], [-6.923, -4.708, 22.61], [-5.53, -7.217, 22.622], [-4.139, -9.719, 22.623], [-8.316, -7.215, 22.612], [-6.923, -9.718, 22.608], [-9.706, -9.719, 22.625], [-11.097, -10.579, 23.332], [-5.53, -10.574, 23.328], [0.038, -0.556, 23.322], [-8.31, -10.574, 23.326], [-2.742, -0.555, 23.329], [-1.35, -3.06, 23.318], [-5.531, -0.555, 23.331], [-4.133, -3.062, 23.329], [-2.747, -5.568, 23.317], [-6.922, -3.064, 23.326], [-5.53, -5.569, 23.322], [-4.136, -8.071, 23.33], [-8.318, -5.566, 23.316], [-6.923, -8.074, 23.326], [-9.706, -8.069, 23.324], [-11.095, -12.23, 24.85], [-5.524, -12.232, 24.854], [-8.314, -2.213, 24.868], [-8.316, -12.23, 24.878], [-2.736, -2.206, 24.858], [-1.36, -4.713, 24.87], [-5.525, -2.21, 24.869], [-4.143, -4.726, 24.843], [-2.747, -7.216, 24.848], [-6.929, -4.719, 24.844], [-5.532, -7.228, 24.875], [-4.14, -9.724, 24.872], [-8.318, -7.227, 24.847], [-6.926, -9.723, 24.829], [-9.708, -9.728, 24.872]]}}], "notes_on_the_results": {"notes": ["in cells 1 and 2 the two interfaces together are rich in the semiconductor's anions, as the search could choose among a face's endings and add atoms; a real contact with fewer to draw on could have another barrier", "the search could add or remove atoms at the chemical potentials given, as if from a reservoir, and the interface energy includes what that gained; had the two crystals been their only source, with pure elements left over, the same cells would give 3.39 J/m², or less if those elements reacted in turn"]}, "run_times": ["structure search with the learned potential PET-MAD, 3 runs (207 to 301 atoms): 1,155 to 1,968 s each on 16 vCPUs (AMD EPYC, Intel Xeon).", "r²SCAN relaxation in our DFT code (207 atoms): 244 s on 16 vCPUs (AMD EPYC).", "r²SCAN single point in our DFT code (207 atoms): 1,400 s on 16 vCPUs (AMD EPYC).", "r²SCAN relaxation in our DFT code (301 atoms): 831 s on 60 vCPUs (AMD EPYC).", "r²SCAN single point in our DFT code (301 atoms): 176 s on 60 vCPUs (AMD EPYC)."]}